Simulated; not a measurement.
{"formula": "Na4CoO3", "space_group": "Cc", "property": "relaxed structure and formation energy", "method": {"name": "r²SCAN+U (U = 2.3 eV on Co)", "program": "dft", "known_error": "On oxides and halides with a U in our tests, it missed measured formation enthalpies by 0.03 eV per atom and volumes by 1% on average. Its competing phases and elements may have used any of our builds. Put on one zero, their energies agreed within 0.13 meV per atom in nine of ten, but about one magnetic run in fifty ended in another state."}, "notes": ["The hull is built from a list of measured and predicted phases of these elements, in the same method. Most of those were relaxed by a learned potential and then loosely by DFT, which in a few left the potential's cell as it was.", "The energies of the metals with a U, and of O₂, F₂ and Cl₂, each have a shift that is fitted to measured formation enthalpies.", "A label such as Na1 counts that element's sites, in the structure's order.", "The formation energy is relative to bcc Na, Co's fitted energy and O₂'s fitted energy.", "Our list of phases has no other structure of this formula, so none was compared.", "Its gap is called direct or indirect in the zone of the magnetic cell, which is twice as large as the crystal's primitive cell and folds its bands.", "In our tests on oxides, the gap in r²SCAN with a U missed measured ones by 0.5 eV on average, and was about as often too wide as too narrow.", "r²SCAN+U can choose the wrong magnetic order, or give one to a crystal that really has none."], "caution": "Some of these results are doubtful; see the notes after them.", "structure": {"cell": {"a": 10.946, "b": 5.72, "c": 8.093, "beta": 113.68}, "sites": [["Na", "4a", 0, 0.158, 0], ["Na", "4a", 0.1002, 0.2877, 0.7187], ["Na", "4a", 0.1764, 0.1646, 0.4034], ["Na", "4a", 0.4035, 0.1555, 0.8143], ["Co", "4a", 0.2726, 0.3536, 0.1199], ["O", "4a", 0.1048, 0.4946, 0.9773], ["O", "4a", 0.2226, 0.0508, 0.1622], ["O", "4a", 0.4365, 0.4916, 0.2094]], "relaxed_in": "r²SCAN+U (U = 2.3 eV on Co)", "before_relaxation": {"source": "a measured one from the Crystallography Open Database", "space_group": "Cc", "cell": {"a": 10.993, "b": 5.749, "c": 8.13, "beta": 113.96}, "sites": [["Na", "4a", 0, 0.154, 0], ["Na", "4a", 0.064, 0.288, 0.742], ["Na", "4a", 0.14, 0.179, 0.413], ["Na", "4a", 0.364, 0.157, 0.833], ["Co", "4a", 0.2287, 0.349, 0.1338], ["O", "4a", 0.049, 0.497, 0.972], ["O", "4a", 0.185, 0.053, 0.188], ["O", "4a", 0.38, 0.484, 0.201]]}}, "values": {"formation_energy_eV_per_atom": -1.418, "energy_above_hull_meV_per_atom": 0, "band_gap_eV": 1.93, "gap_is_direct": false, "least_direct_gap_eV": 1.95, "density_g_per_cm3": 2.85, "volume_Å3_per_atom": 14.5, "magnetic_order": "antiferromagnetic", "kind_of_order_is_decided_in_this_method": true, "net_moment_μB_per_formula_unit": 0.0, "dimensions_of_bonding": 3, "is_polar": true, "nearest_neighbours_Å": {"Co–O": 1.82, "Na–O": 2.21}, "neighbours": {"Na1": "4 O at 2.28 to 2.34 Å [NaO₄, with angles of 80 to 136°]", "Na2": "4 O at 2.33 to 2.50 Å [NaO₄, with angles of 86 to 136°]", "Na3": "4 O (1 at 2.27, 2 at 2.30 and 1 at 2.65 Å) [NaO₄, with angles of 84 to 133°]", "Na4": "3 O (1 at 2.21, 1 at 2.26 and 1 at 2.27 Å) [NaO₃, with angles of 108, 121 and 124°]", "Co": "3 O (1 at 1.82, 1 at 1.89 and 1 at 1.91 Å) [CoO₃ trigonal plane]", "O1, O2 and O3": "1 Co at 1.82 to 1.91 Å and 5 Na at 2.21 to 2.65 Å"}, "shortest_distances_of_other_pairs_Å": {"Na–Na": 2.94, "Na–Co": 2.96}, "lowest_mixture_of_other_formulas": [{"formula": "Na14Co2O9", "space_group": "P-3", "share_of_atoms": 0.521, "formation_energy_eV_per_atom": -1.417, "structure_is_from": "the Materials Project"}, {"formula": "Na10Co4O9", "space_group": "P-1", "share_of_atoms": 0.479, "formation_energy_eV_per_atom": -1.417, "structure_is_from": "the Materials Project"}], "energy_above_that_mixture_meV_per_atom": 0}, "measured": ["Measured at an unlisted temperature, in space group P1: a = 5.758 Å, b = 6.220 Å, c = 8.144 Å, α = 68.76°, β = 89.99° and γ = 62.46° (Burow and Hoppe, Zeitschrift für anorganische und allgemeine Chemie 459, 59, 1979; COD 1523329). The relaxed volume is 1.7% smaller. The relaxed crystal is more symmetric than the measured one: its cell's shape differs by strains of up to 0.5%, and its atoms are displaced by up to 0.08 Å.", "The calculation began from the structure of COD 1523213 (Journal of Chemical Research (Synopsis), page 371, 1979).", "Measured: volume 14.67 Å³/atom (diffraction)."], "notes_on_the_results": {"notes": ["DFT reaches this structure both by itself and after a learned potential has taken the relaxation's first steps. No distortion of lower symmetry was looked for, except any that an order of spins or orbitals brings, so the crystal may be unstable against one.", "The crystal's relaxation moved far from the starting structure.", "Through its 3 to 4 O, each Na shares edges with 1 to 5 Na and 0 to 1 Co, and corners with 6 to 10 Na (Na–O–Na 85 to 177°) and 2 to 4 Co. Through its 3 O, Co shares an edge with 1 Na, and corners with 13 Na.", "The relaxed crystal is itself among the listed phases, and the Materials Project or the COD lists a sample in its space group.", "Occupations of the d shells' natural orbitals, out of 1 for each spin, with U = 2.3 eV on Co: Co, majority 1.00 × 2, 0.99 × 2, 0.94 and minority 0.99, 0.86, 0.25, 0.15, 0.09.", "The electrons with a U may settle in several states, and this is the lowest that a search found in this cell."]}, "run_times": {"relaxation_and_ground_state": ["r²SCAN+U single point, 11 runs: from 11 s (16 atoms, 48 k-points, light settings) to 31 s (16 atoms, 48 k-points, spin-polarised) on 4 vCPUs (AMD EPYC), summing to 4.0 min.", "r²SCAN+U single point, 12 runs (spin-polarised): from 11 s (16 atoms, 48 k-points, light settings) to 38 s (32 atoms, 96 k-points) on 16 vCPUs, summing to 3.7 min.", "r²SCAN+U search for the lowest filling of the orbitals, 3 runs (spin-polarised, light settings): from 31 s (16 atoms, 12 k-points) to 36 s (32 atoms, 9 k-points) on 4 vCPUs (AMD EPYC), summing to 1.7 min.", "r²SCAN+U relaxation, 2 runs (16 atoms, spin-polarised, 6 steps): 15 s (30 k-points) and 20 s (48 k-points) on 16 vCPUs (AMD EPYC).", "r²SCAN+U single point with band energies, 2 runs (32 atoms, 96 k-points, spin-polarised): 41 s (bands at 16 k-points) and 67 s (bands at 61 k-points) on 16 vCPUs (AMD EPYC).", "Together these used 2.0 vCPU-hours."]}}